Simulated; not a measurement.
{"formula": "Pd2RhSe2", "space_group": "Ibam", "property": "Bader charges", "method": {"name": "r²SCAN, with Bader's analysis of the density", "program": "our DFT code", "known_error": "In our tests on over 100 crystals, our DFT code's and VASP's mean charges of an element differed by 0.01 e in the median, and by about 0.3 e at most, in perchlorates, where our DFT code's match a calculation with all the electrons."}, "notes": ["A Bader charge is not an oxidation state: in a salt it's usually smaller, and in an alloy it also counts how the atoms share the space.", "Our own script averages the atoms' charges, and gives any maximum of the density on a bond between two like atoms of a non-metal or metalloid to those atoms.", "Electrons between the atoms, as in an electride, count as an atom's unless the density has a maximum there."], "values": {"mean_charges_e": {"Pd": 0.1, "Rh": 0.08, "Se": -0.14}, "mean_basin_volumes_Å3": {"Pd": 16.8, "Rh": 14.9, "Se": 18.4}}, "structure": {"cell": {"a": 6.136, "b": 10.426, "c": 5.332}, "sites": [["Pd", "8j", 0.1235, 0.3858, 0], ["Rh", "4a", 0, 0, 0.25], ["Se", "8j", 0.2259, 0.1449, 0]], "relaxed_in": "r²SCAN", "starting_structure": "a calculated one from the Alexandria database"}, "ground_state": {"method": "r²SCAN", "program": "our DFT code", "energy_above_hull_meV_per_atom": 31, "magnetic_order": "none"}, "run_times": {"this_property": ["Our DFT code, r²SCAN single point with Bader charges (10 atoms, 576 k-points): 42 s on 4 vCPUs (AMD EPYC)."]}}